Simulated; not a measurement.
{"formula": "AgAuP3", "space_group": "C2/m", "property": "orbital make-up of the electronic states", "method": {"name": "r²SCAN, with Löwdin's projections of the states", "program": "our DFT code", "known_error": "In our tests on 61 crystals, our DFT code and VASP agreed within 0.05 eV on a centre and 1 point on a share nine times in ten, but another choice of orbitals often changes a share by 10 to 60% of itself, and typically moves a centre by 0.1 eV, or by 0.3 for an early metal's d and 0.7 for a metal's p."}, "notes": ["Our DFT code projects the states on free atoms' orbitals, made orthogonal by Löwdin's method, and our own script averages over energy, so counts and shares are approximate.", "A shell's centre is the mean energy of the middle 80% of its filled states, over all its element's atoms, and its marks are the means around their 10% and 90% points. Its count includes its share of the bonds, so a formally empty shell has one too.", "Energies are from the valence-band top, and states are counted down to −12 eV, or −17 for P 3p. A shell may have gaps between its marks, so its centre is a mean and needn't be a level. Weight in a distant band can pull a mark far out, and the centre too.", "The shares of the highest filled and the lowest empty state are means over any states that are degenerate with them. Those within 0.3 eV can differ, since a flatter band nearby can outweigh that state.", "These states are calculated without spin–orbit coupling, which would split Au 5d."], "caution": "Some of these results are doubtful; see the notes after them.", "values": {"filled_shells": {"Ag 4d": {"electrons_per_atom": 9.8, "centre_eV": -4.62, "lower_mark_eV": -5.9, "upper_mark_eV": -3.4}, "Au 5d": {"electrons_per_atom": 9.6, "centre_eV": -4.3, "lower_mark_eV": -6.0, "upper_mark_eV": -2.8}, "P 3p": {"electrons_per_atom": 3.5, "centre_eV": -4.63, "lower_mark_eV": -9.6, "upper_mark_eV": -1.4}}, "shares_within_0.3_eV_of_the_valence_band_top_percent": {"P 3p": 52, "Ag 4d": 22, "Au 5d": 5, "the rest": 21}, "shares_within_0.3_eV_of_the_conduction_band_bottom_percent": {"P 3p": 54, "Au 5d": 2, "Ag 4d": 1, "the rest": 43}, "shares_of_the_highest_filled_state_percent": {"P 3p": 54, "Ag 4d": 23, "Au 5d": 5, "the rest": 18}, "shares_of_the_lowest_empty_state_percent": {"P 3p": 56, "Au 5d": 1, "the rest": 42}}, "structure": {"cell": {"a": 5.829, "b": 14.81, "c": 4.727, "beta": 106.85}, "sites": [["Ag", "4e", 0.25, 0.25, 0], ["Au", "4h", 0, 0.1096, 0.5], ["P", "4i", 0.3171, 0, 0.0335], ["P", "8j", 0.1671, 0.3802, 0.681]], "relaxed_in": "r²SCAN", "starting_structure": "a calculated one, made by putting other elements into a structure from the Materials Project or the Crystallography Open Database and relaxing it with the learned potential PET-OMat"}, "ground_state": {"method": "r²SCAN", "program": "our DFT code", "energy_above_hull_meV_per_atom": 7, "magnetic_order": "none"}, "notes_on_the_results": {"notes": ["The rest of the states lies in shells that aren't named, such as most elements' outer s, or in no orbital, as between the atoms. At the conduction-band bottom it is so large that the named shells are a poor description. Most metals' empty p shells aren't projected on, so their neighbours' counts and shares take in part of that weight.", "The remaining notes are on the crystal's structure and ground state.", "The crystal lies 7 meV per atom above another structure of this formula, one from our own calculations in space group C2/m too but with its atoms arranged differently.", "In r²SCAN, a gap as narrow as this crystal's is often half the real one, or less."]}, "run_times": {"this_property": ["Our DFT code, r²SCAN single point with density of states (10 atoms, 252 k-points, 1,452-point k-mesh for the density of states): 28 s on 16 vCPUs (AMD EPYC)."]}}